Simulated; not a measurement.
{"formula": "ZrPtGe", "space_group": "Pnma", "property": "surface energy and work function", "of": {"face": "(1 0 0)", "termination": "Zr, with Pt at 0.78 Å beneath it as cut"}, "method": {"name": "r²SCAN on a slab", "program": "dft", "known_error": "In our r²SCAN tests, work functions were 0.2 eV too low on average and up to 0.7 (37 faces of 16 crystals), and five elements' mean surface energies within 21% of measurement; compounds' are untested."}, "notes": ["The surface stress is rough: in our test on one face of a metal, it went from 0.8 to 1.9 N/m with the mesh and the thickness.", "The cut breaks 19.5 Zr–Pt (3.01 to 3.19 Å), 13.0 Zr–Ge (2.78 Å), 13.0 Zr–Zr (3.47 to 3.50 Å), 6.5 Pt–Ge (2.65 Å) and 6.5 Pt–Pt (2.95 Å) bonds per nm², for the two new faces together.", "The slab is bare and stoichiometric. A learned potential (PET-OMat) chose its cut and starting positions, from which r²SCAN relaxed it, with its middle held. A reconstruction may have been missed, and no other thickness was tried.", "The values leave out spin–orbit coupling.", "The remaining notes are on the crystal's structure and ground state.", "A real form can lie above another if it is made at high pressure or temperature. DFT can also misrank two forms, as r²SCAN puts rutile above anatase, and hcp Co above bcc."], "structure": {"cell": {"a": 6.694, "b": 3.987, "c": 7.699}, "sites": [["Zr", "4c", 0.0271, 0.25, 0.1831], ["Pt", "4c", 0.1443, 0.25, 0.5642], ["Ge", "4c", 0.2543, 0.25, 0.8791]], "relaxed_in": "r²SCAN", "starting_structure": "a measured one from the Crystallography Open Database", "slab": {"atoms": 24, "thickness_A": 13.4, "surface_cell": {"a": 3.99, "b": 7.7, "gamma": 90.0}}}, "values": {"surface_energy_J_per_m2": 2.12, "work_function_eV": 3.01, "tensile_surface_stress_averaged_over_directions_N_per_m": -1.8, "outer_atoms_move_out_from_slab_middle_A": {"Zr": -0.3}}, "ground_state": {"method": "r²SCAN", "program": "dft", "energy_above_hull_meV_per_atom": 58, "magnetic_order": "none"}, "notes_on_the_results": {"notes": ["The remaining notes are on the crystal's structure and ground state.", "The crystal lies 58 meV per atom above another structure of this formula, one built by analogy with a form of TiPtGe, in space group F-43m."]}, "run_times": {"this_property": ["The learned potential PET-OMat, first guess at the structure, which DFT may not use (12 atoms): 9 s on 4 vCPUs (AMD EPYC).", "The learned potential PET-OMat, screening and relaxations of candidate slabs, 3 runs (at most 112 atoms): from 43 s (1 face) to 3.0 min (13 faces) on 16 vCPUs (AMD EPYC), summing to 4.5 min.", "r²SCAN relaxation in a fixed cell, 3 runs (cell with vacuum): from 23 s (24 atoms, 50 k-points, 7 steps) to 3.0 min (60 atoms, 20 k-points, 5 steps) on 16 vCPUs, summing to 3.9 min.", "r²SCAN single point (60 atoms, 48 k-points, cell with vacuum): 6 s on one H100 GPU.", "r²SCAN single point, 3 runs: from 92 s (12 atoms, 1,120 k-points) to 3.4 min (24 atoms, 112 k-points, cell with vacuum) on 4 vCPUs (Intel Xeon), summing to 7.3 min.", "r²SCAN single point, 2 runs: 18 s (12 atoms, 1,134 k-points) and 31 s (24 atoms, 126 k-points, cell with vacuum) on 16 vCPUs (AMD EPYC).", "Together these used 2.9 vCPU-hours and 6 s of an H100.", "These runs were for 3 cuts of its faces together."]}}